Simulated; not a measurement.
{"material": "amorphous Ti₀.₆Zr₀.₄O₂ on monolayer MoTe₂", "family": "amorphous insulators on monolayer channels", "design": {"channel": "MoTe2", "host": "Ti", "guest": "Zr", "share": 0.4, "nitrogen": 0}, "what": "one cell of amorphous Ti₀.₆Zr₀.₄O₂", "formula": "Ti21Zr14O70", "method": "Quenched from the melt with the learned potential PET-MAD, which also gave the vibrations, and relaxed with its cell in r²SCAN (our DFT code). The gap with vibrations is from one snapshot, so its difference from the gap at rest is noisy. A gap is at Γ. It passes over one filled level for every 20 anions, and up to as many empty ones that are spread over fewer than ten atoms. The optical permittivity is from r²SCAN in VASP.", "check_against_measurements": {"summary": "This method failed its check, against 20 barriers for holes by photoemission on MoS₂ and WS₂ of one or more layers. A change of insulator was 1.31 eV off (root mean square), where 0.5 was allowed and predicting no change gives 1.28. The values were 1.0 eV off, and the worst, one each of TiO₂ and ZnO, 2.5 eV. Three changes of channel on silica were 0.95 eV off, against 0.57. Six conduction edges by internal photoemission were from 0.4 eV too low to 1.4 eV too high. These figures are from before hydrogen was tethered to the anions in the melt. The channel's gap, which the barrier for electrons subtracts, is unchecked, as are the density, the permittivity and the bonds.", "properties": {}}, "caveats": ["By our own rule, a cell is partly crystallised if its cations' strongest Bragg peak is over half a perfect crystal's. Glassy ones have 0.15 to 0.4 of it, and some lie between.", "The hybrid's gaps of these glasses can miss those of real films by about 2 eV either way. Silica's is 9.9 eV against a measured 8.9 (Afanas'ev and Stesmans, 2000)."], "quench_ps": 14.1, "partly_crystallised": false, "density_g_cm3": 4.188, "optical_permittivity_zz": 4.67, "gap_ev": {"r2scan": 3.42, "hse06": 4.64, "dielectric_dependent_pbe0": 5.058, "dielectric_dependent_pbe0_with_vibrations": 4.829}, "cations": {"Ti": {"anions_around": 5.667, "median_bond_angstrom": 1.948}, "Zr": {"anions_around": 6.357, "median_bond_angstrom": 2.124}}, "largest_force_left_ev_angstrom": 0.022, "structure_from_learned_potential": {"lattice_angstrom": [[11.089, 0.0, 0.0], [0.0, 11.089, 0.0], [0.0, 0.0, 11.089]], "sites_fractional": [["O", 0.5888, 0.6828, 0.1843], ["Ti", 0.543, 0.2828, 0.4715], ["Ti", 0.068, 0.7598, 0.4289], ["O", 0.3955, 0.7144, 0.28], ["Ti", 0.7083, 0.3736, 0.7177], ["O", 0.3904, 0.4955, 0.2531], ["O", 0.5217, 0.1225, 0.1158], ["Ti", 0.5679, 0.4929, 0.9137], ["O", 0.5014, 0.0308, 0.6497], ["O", 0.8084, 0.5315, 0.2903], ["Ti", 0.807, 0.683, 0.4163], ["O", 0.2206, 0.436, 0.3833], ["O", 0.654, 0.3614, 0.8702], ["Ti", 0.9313, 0.8388, 0.1737], ["O", 0.9681, 0.6003, 0.4806], ["O", 0.3311, 0.2971, 0.1485], ["O", 0.2887, 0.9787, 0.5383], ["O", 0.9713, 0.6811, 0.7178], ["O", 0.7384, 0.8111, 0.3339], ["Ti", 0.9214, 0.5147, 0.6105], ["O", 0.8551, 0.2528, 0.3359], ["O", 0.9503, 0.7223, 0.2953], ["Ti", 0.6542, 0.7222, 0.0405], ["O", 0.0745, 0.1389, 0.0638], ["O", 0.9038, 0.8223, 0.5079], ["O", 0.7795, 0.2234, 0.6978], ["O", 0.1761, 0.1339, 0.4293], ["Zr", 0.328, 0.3604, 0.967], ["O", 0.2445, 0.3092, 0.5843], ["O", 0.242, 0.3486, 0.7992], ["O", 0.794, 0.4114, 0.5572], ["Zr", 0.5576, 0.7777, 0.3469], ["Zr", 0.1661, 0.6618, 0.6996], ["Zr", 0.8483, 0.2222, 0.5127], ["O", 0.0959, 0.9168, 0.3827], ["O", 0.6419, 0.6337, 0.4319], ["O", 0.1828, 0.6842, 0.8793], ["O", 0.4768, 0.9337, 0.4105], ["Zr", 0.4265, 0.872, 0.6107], ["O", 0.4362, 0.1948, 0.3788], ["Ti", 0.7777, 0.3631, 0.2495], ["O", 0.5053, 0.6578, 0.981], ["O", 0.802, 0.788, 0.8297], ["O", 0.8386, 0.4798, 0.7685], ["O", 0.6494, 0.8829, 0.0156], ["O", 0.0635, 0.7823, 0.1012], ["Zr", 0.5162, 0.2863, 0.1892], ["Ti", 0.1631, 0.6523, 0.044], ["O", 0.2757, 0.0242, 0.2492], ["O", 0.5891, 0.52, 0.7067], ["Zr", 0.1048, 0.0833, 0.2536], ["Ti", 0.1466, 0.2998, 0.4447], ["O", 0.6668, 0.1611, 0.5044], ["O", 0.4209, 0.9367, 0.9286], ["Zr", 0.0486, 0.0647, 0.865], ["Zr", 0.9367, 0.5723, 0.1661], ["O", 0.1146, 0.1343, 0.7], ["Ti", 0.019, 0.2895, 0.0315], ["O", 0.0143, 0.3247, 0.5445], ["O", 0.5001, 0.4185, 0.0476], ["Zr", 0.0981, 0.995, 0.5639], ["Zr", 0.3481, 0.5789, 0.417], ["O", 0.3004, 0.7543, 0.0643], ["O", 0.0173, 0.2613, 0.8653], ["O", 0.8922, 0.0235, 0.9398], ["Zr", 0.8754, 0.6246, 0.8712], ["Ti", 0.874, 0.8309, 0.666], ["O", 0.7777, 0.6648, 0.5996], ["O", 0.6198, 0.3466, 0.3412], ["Ti", 0.417, 0.6325, 0.1332], ["O", 0.6229, 0.0921, 0.8523], ["O", 0.3916, 0.1979, 0.9164], ["Ti", 0.1135, 0.3098, 0.7111], ["Ti", 0.2275, 0.4166, 0.2111], ["O", 0.4563, 0.7128, 0.5074], ["Ti", 0.4914, 0.0819, 0.9609], ["Ti", 0.6422, 0.103, 0.6698], ["Ti", 0.2945, 0.8393, 0.9062], ["O", 0.0019, 0.5776, 0.9868], ["O", 0.8311, 0.7247, 0.0854], ["O", 0.2921, 0.5325, 0.0613], ["O", 0.0727, 0.4833, 0.6934], ["Ti", 0.35, 0.045, 0.3915], ["O", 0.5459, 0.2875, 0.6509], ["O", 0.1519, 0.373, 0.0373], ["Zr", 0.3858, 0.4076, 0.6701], ["O", 0.9121, 0.3887, 0.1276], ["O", 0.4521, 0.4301, 0.4965], ["O", 0.4157, 0.4709, 0.8421], ["O", 0.1766, 0.9482, 0.9083], ["Ti", 0.6081, 0.65, 0.6065], ["O", 0.116, 0.2789, 0.2677], ["O", 0.5774, 0.7858, 0.6843], ["O", 0.2987, 0.5626, 0.6174], ["O", 0.9508, 0.0816, 0.5083], ["O", 0.1148, 0.5551, 0.1918], ["O", 0.1964, 0.6719, 0.4011], ["O", 0.7129, 0.5832, 0.9507], ["Zr", 0.7451, 0.9555, 0.8794], ["O", 0.9505, 0.993, 0.2076], ["O", 0.3152, 0.8015, 0.7385], ["O", 0.6877, 0.3048, 0.1318], ["O", 0.9904, 0.938, 0.7212], ["O", 0.1283, 0.7993, 0.5859], ["O", 0.7486, 0.9706, 0.6869]]}, "structure_after_r2scan": {"lattice_angstrom": [[11.454, 0.285, 0.046], [0.285, 10.667, 0.093], [0.046, 0.093, 11.048]], "sites_fractional": [["O", 0.5894, 0.6805, 0.175], ["Ti", 0.5413, 0.2812, 0.4694], ["Ti", 0.0585, 0.7648, 0.4175], ["O", 0.399, 0.7089, 0.2746], ["Ti", 0.7338, 0.3774, 0.7369], ["O", 0.3957, 0.4835, 0.2539], ["O", 0.5316, 0.124, 0.1208], ["Ti", 0.5654, 0.4956, 0.9015], ["O", 0.5029, 0.0195, 0.6464], ["O", 0.8121, 0.5414, 0.2911], ["Ti", 0.8069, 0.6977, 0.409], ["O", 0.2273, 0.4315, 0.382], ["O", 0.6566, 0.3552, 0.8802], ["Ti", 0.9271, 0.8693, 0.1316], ["O", 0.9722, 0.5984, 0.4768], ["O", 0.3369, 0.2894, 0.1463], ["O", 0.2883, 0.9771, 0.5369], ["O", 0.9667, 0.6788, 0.7223], ["O", 0.7245, 0.8222, 0.3308], ["Ti", 0.928, 0.5166, 0.6097], ["O", 0.8541, 0.257, 0.3388], ["O", 0.9434, 0.7403, 0.2845], ["Ti", 0.6478, 0.7243, 0.0294], ["O", 0.0669, 0.1341, 0.0692], ["O", 0.8974, 0.8292, 0.4998], ["O", 0.7776, 0.2148, 0.7036], ["O", 0.171, 0.139, 0.4332], ["Zr", 0.3319, 0.3574, 0.9647], ["O", 0.2344, 0.3046, 0.5864], ["O", 0.2409, 0.3409, 0.8044], ["O", 0.7971, 0.4165, 0.5683], ["Zr", 0.5553, 0.7714, 0.3416], ["Zr", 0.161, 0.6605, 0.7016], ["Zr", 0.8428, 0.2246, 0.5176], ["O", 0.0949, 0.926, 0.3853], ["O", 0.6518, 0.6329, 0.4315], ["O", 0.1868, 0.6795, 0.8794], ["O", 0.4711, 0.9309, 0.4073], ["Zr", 0.4242, 0.8626, 0.6083], ["O", 0.4381, 0.1977, 0.3778], ["Ti", 0.7758, 0.3715, 0.2483], ["O", 0.5022, 0.6666, 0.9712], ["O", 0.7929, 0.7864, 0.8236], ["O", 0.8585, 0.4675, 0.7819], ["O", 0.6476, 0.8952, 0.0012], ["O", 0.0635, 0.795, 0.092], ["Zr", 0.5197, 0.2981, 0.1899], ["Ti", 0.1614, 0.6525, 0.0442], ["O", 0.2731, 0.027, 0.2523], ["O", 0.6089, 0.5128, 0.7139], ["Zr", 0.1021, 0.0828, 0.2601], ["Ti", 0.1361, 0.3087, 0.4449], ["O", 0.6703, 0.1622, 0.5059], ["O", 0.4209, 0.933, 0.9323], ["Zr", 0.0449, 0.0544, 0.8767], ["Zr", 0.9384, 0.5844, 0.1691], ["O", 0.1195, 0.1249, 0.7121], ["Ti", 0.0236, 0.2967, 0.0344], ["O", 0.0079, 0.3316, 0.5512], ["O", 0.4953, 0.433, 0.0468], ["Zr", 0.103, 0.9974, 0.5717], ["Zr", 0.3443, 0.58, 0.4145], ["O", 0.299, 0.7514, 0.0636], ["O", 0.0146, 0.2586, 0.8703], ["O", 0.9021, 0.9777, 0.9763], ["Zr", 0.875, 0.6245, 0.8804], ["Ti", 0.87, 0.8344, 0.6606], ["O", 0.7832, 0.6696, 0.5984], ["O", 0.62, 0.3525, 0.3424], ["Ti", 0.4189, 0.6236, 0.1268], ["O", 0.624, 0.093, 0.85], ["O", 0.4091, 0.195, 0.9175], ["Ti", 0.1163, 0.306, 0.7168], ["Ti", 0.2306, 0.4105, 0.209], ["O", 0.4595, 0.7024, 0.5036], ["Ti", 0.5052, 0.0703, 0.9695], ["Ti", 0.626, 0.1065, 0.6692], ["Ti", 0.3038, 0.8345, 0.9057], ["O", 0.0088, 0.5797, 0.9879], ["O", 0.8297, 0.7229, 0.0706], ["O", 0.2905, 0.5283, 0.0655], ["O", 0.0779, 0.4838, 0.695], ["Ti", 0.3475, 0.0493, 0.3908], ["O", 0.5245, 0.2681, 0.6484], ["O", 0.1588, 0.366, 0.0357], ["Zr", 0.374, 0.3929, 0.6668], ["O", 0.9106, 0.3945, 0.1264], ["O", 0.4505, 0.4321, 0.5006], ["O", 0.4182, 0.464, 0.8308], ["O", 0.183, 0.9489, 0.9091], ["Ti", 0.6202, 0.6427, 0.6041], ["O", 0.1123, 0.2858, 0.267], ["O", 0.5738, 0.7758, 0.6837], ["O", 0.2895, 0.5611, 0.6126], ["O", 0.9561, 0.0858, 0.5192], ["O", 0.1141, 0.5565, 0.1914], ["O", 0.1933, 0.6807, 0.3953], ["O", 0.7076, 0.5831, 0.942], ["Zr", 0.7576, 0.9614, 0.8745], ["O", 0.9496, 0.9985, 0.2205], ["O", 0.3133, 0.7993, 0.736], ["O", 0.6872, 0.3164, 0.1324], ["O", 0.9747, 0.9435, 0.738], ["O", 0.1125, 0.8014, 0.5863], ["O", 0.7459, 0.9673, 0.682]]}, "run_times": ["r²SCAN and HSE06 on the channel in our DFT code, 2 runs (3 to 12 atoms): 17 to 235 s each on 16 vCPUs (AMD EPYC, Intel Xeon).", "melt, quench and vibrations of the glass with PET-MAD, 6 runs (105 atoms): 2,243 to 2,755 s each on 4 vCPUs (AMD EPYC).", "r²SCAN relaxation of the glass in our DFT code, 6 runs (105 atoms): 144 to 437 s each on 16 vCPUs (AMD EPYC, Intel Xeon).", "levels of the glass in our DFT code, once with HSE06 and twice with dielectric-dependent PBE0, 6 runs (105 atoms): 324 to 544 s each on 16 vCPUs (AMD EPYC, Intel Xeon).", "melt and quench of the film with PET-MAD, 16 runs (153 atoms): 1,922 to 3,632 s each on 4 vCPUs (AMD EPYC, Intel Xeon).", "relaxation of the sheet on the film with PET-MAD and D3, 16 runs (189 atoms): 472 to 1,123 s each on 4 vCPUs (AMD EPYC).", "r²SCAN+rVV10 relaxation of the stack in our DFT code, 16 runs (189 atoms): 152 to 613 s each on 16 vCPUs (AMD EPYC, Intel Xeon)."]}